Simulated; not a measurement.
{"formula": "Y2Pt3Ge", "space_group": "R-3m", "property": "orbital make-up of the electronic states", "method": {"name": "r²SCAN, with Löwdin's projections of the states", "program": "our DFT code", "known_error": "In our tests on 61 crystals, our DFT code and VASP agreed within 0.05 eV on a centre and 1 point on a share nine times in ten, but another choice of orbitals often changes a share by 10 to 60% of itself, and typically moves a centre by 0.1 eV, or by 0.3 for an early metal's d and 0.7 for a metal's p."}, "notes": ["Our DFT code projects the states on free atoms' orbitals, made orthogonal by Löwdin's method, and our own script averages over energy, so counts and shares are approximate.", "A shell's centre is the mean energy of the middle 80% of its filled states, over all its element's atoms, and its marks are the means around their 10% and 90% points. Its count includes its share of the bonds, so a formally empty shell has one too.", "Energies are from the Fermi level, and states are counted down to −12 eV, or −17 for Y 4d, Ge 4s and Ge 4p. A shell may have gaps between its marks, so its centre is a mean and needn't be a level. Weight in a distant band can pull a mark far out, and the centre too.", "Densities of states are of both spins, and are converged to about 5%, except beside narrow peaks and in dips. Those at the Fermi level are averaged over about 0.1 eV, so beside a steep edge they take in its tail.", "The rest of the states lies in shells that aren't named, such as most elements' outer s, or in no orbital, as between the atoms. Most metals' empty p shells aren't projected on, so their neighbours' counts and shares take in part of that weight.", "The d shell of Y is wide enough to take in part of the neighbours' states, so its weight in the filled states and at the Fermi level can be too high.", "These states are calculated without spin–orbit coupling, which would split Pt 5d."], "structure": {"cell": {"a": 5.507, "c": 12.655}, "sites": [["Y", "6c", 0, 0, 0.3752], ["Pt", "9d", 0.5, 0, 0.5], ["Ge", "3a", 0, 0, 0]], "relaxed_in": "r²SCAN", "starting_structure": "a calculated one from the Alexandria database"}, "values": {"filled_shells": {"Y 4d": {"electrons_per_atom": 2.1, "centre_eV": -3.04, "lower_mark_eV": -6.6, "upper_mark_eV": -0.4}, "Pt 5d": {"electrons_per_atom": 8.9, "centre_eV": -3.96, "lower_mark_eV": -5.9, "upper_mark_eV": -2.0}, "Ge 4s": {"electrons_per_atom": 1.4, "centre_eV": -9.53, "lower_mark_eV": -11.0, "upper_mark_eV": -2.7}, "Ge 4p": {"electrons_per_atom": 2.9, "centre_eV": -4.25, "lower_mark_eV": -7.0, "upper_mark_eV": -0.9}}, "states_at_the_fermi_level_per_eV_per_atom": 0.33, "mean_states_per_eV_per_atom_in_ranges_from_the_fermi_level": {"−1.5 to 0 eV": 0.48, "−0.3 to 0 eV": 0.36, "0 to 0.3 eV": 0.39, "0 to 1.5 eV": 0.77}, "shares_at_the_fermi_level_percent": {"Y 4d": 41, "Pt 5d": 26, "Ge 4p": 13, "Ge 4s": 2, "the rest": 18}, "states_at_the_fermi_level_per_eV_per_atom_of_its_element": {"Y 4d": 0.41, "Pt 5d": 0.17, "Ge 4s": 0.042, "Ge 4p": 0.27}}, "ground_state": {"method": "r²SCAN", "program": "our DFT code", "energy_above_hull_meV_per_atom": 107, "magnetic_order": "none"}, "notes_on_the_results": {"notes": ["Within 1.5 eV of the Fermi level the density of states, per eV and atom and averaged over about 0.1 eV, is highest (1.55) at +1.10 eV. It stays above half of that from +0.83 to +1.48 eV. Within 1.5 eV of the Fermi level it is lowest (0.31) at the lower end of that range."]}, "run_times": {"this_property": ["Our DFT code, r²SCAN single point with density of states (6 atoms, 8×8×8 k-mesh, 15×15×15 k-mesh for the density of states): 10 s on 16 vCPUs (AMD EPYC)."]}}